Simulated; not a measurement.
{"formula": "Sc2Ag", "space_group": "Cmcm", "property": "orbital make-up of the electronic states", "method": {"name": "r²SCAN, with Löwdin's projections of the states", "program": "our DFT code", "known_error": "In our tests on 61 crystals, our DFT code and VASP agreed within 0.05 eV on a centre and 1 point on a share nine times in ten, but another choice of orbitals often changes a share by 10 to 60% of itself, and typically moves a centre by 0.1 eV, or by 0.3 for an early metal's d and 0.7 for a metal's p."}, "notes": ["Our DFT code projects the states on free atoms' orbitals, made orthogonal by Löwdin's method, and our own script averages over energy, so counts and shares are approximate.", "A shell's centre is the mean energy of the middle 80% of its filled states, over all its element's atoms, and its marks are the means around their 10% and 90% points. Its count includes its share of the bonds, so a formally empty shell has one too.", "Energies are from the Fermi level, and states are counted down to −12 eV, or −17 for Sc 3d. A shell may have gaps between its marks, so its centre is a mean and needn't be a level. Weight in a distant band can pull a mark far out, and the centre too.", "Densities of states are of both spins, and are converged to about 5%, except beside narrow peaks and in dips. Those at the Fermi level are averaged over about 0.1 eV, so beside a steep edge they take in its tail.", "The rest of the states lies in shells that aren't named, such as most elements' outer s, or in no orbital, as between the atoms. Most metals' empty p shells aren't projected on, so their neighbours' counts and shares take in part of that weight.", "The d shell of Sc is wide enough to take in part of the neighbours' states, so its weight in the filled states and at the Fermi level can be too high."], "values": {"filled_shells": {"Sc 3d": {"electrons_per_atom": 1.9, "centre_eV": -1.08, "lower_mark_eV": -4.0, "upper_mark_eV": -0.1}, "Ag 4d": {"electrons_per_atom": 9.7, "centre_eV": -5.31, "lower_mark_eV": -5.7, "upper_mark_eV": -4.8}}, "states_at_the_fermi_level_per_eV_per_atom": 1.2, "mean_states_per_eV_per_atom_in_ranges_from_the_fermi_level": {"−1.5 to 0 eV": 0.83, "−0.3 to 0 eV": 1.04, "0 to 0.3 eV": 1.11, "0 to 1.5 eV": 1.19}, "shares_at_the_fermi_level_percent": {"Sc 3d": 78, "Ag 4d": 3, "the rest": 19}, "states_at_the_fermi_level_per_eV_per_atom_of_its_element": {"Sc 3d": 1.41, "Ag 4d": 0.1}}, "structure": {"cell": {"a": 3.404, "b": 15.415, "c": 4.915}, "sites": [["Sc", "4c", 0, 0.0844, 0.25], ["Sc", "4c", 0, 0.7754, 0.25], ["Ag", "4c", 0, 0.427, 0.25]], "relaxed_in": "r²SCAN", "starting_structure": "a calculated one from the Alexandria database"}, "ground_state": {"method": "r²SCAN", "program": "our DFT code", "energy_above_hull_meV_per_atom": 42, "magnetic_order": "none"}, "notes_on_the_results": {"notes": ["Within 1.5 eV of the Fermi level the density of states, per eV and atom and averaged over about 0.1 eV, is highest (2.11) at the upper end of that range. Within 1.5 eV of the Fermi level it is lowest (0.38) at the lower end of that range.", "The remaining notes are on the crystal's structure and ground state.", "The crystal lies 42 meV per atom above another structure of this formula, one from Alexandria in space group Fd-3m."]}, "run_times": {"this_property": ["Our DFT code, r²SCAN single point with density of states (6 atoms, 847 k-points, 5,600-point k-mesh for the density of states): 24 s on 16 vCPUs (AMD EPYC)."]}}